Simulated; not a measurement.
{"formula": "Ta7Co6", "space_group": "R-3m", "property": "electric field gradients and quadrupole couplings", "method": {"name": "r²SCAN", "program": "dft", "known_error": "In our tests on 74 crystals, none a known magnet or with a U, 83 quadrupole couplings lay typically 10% from the measured ones, but small ones can be far off, and in four salts with nearly degenerate d orbitals Fe's Mössbauer splittings were mostly 1.6 to 3 times too large."}, "notes": ["The gradients are for atoms at rest. Vzz is the tensor's principal value of largest size. A coupling is the size of eQVzz/h, for the isotope's tabulated quadrupole moment Q (Stone, IAEA, INDC(NDS)-0833, 2021). A site's number counts its element's sites in the structure's order.", "Spin–orbit coupling is left out, which can move the gradients at and beside Ta. In our tests it moved some heavy elements' by next to nothing, and Bi's in Bi₂Se₃ by over half.", "The remaining notes are on the crystal's structure and ground state.", "r²SCAN puts the magnetic metals Cr, Fe and Co too low in energy beside many of their compounds, so one that has been made can seem unstable, most of all where that element is among its competing phases."], "caution": "Some of these results are doubtful; see the notes after them.", "structure": {"cell": {"a": 4.94, "c": 26.122}, "sites": [["Ta", "3a", 0, 0, 0], ["Ta", "6c", 0, 0, 0.1658], ["Ta", "6c", 0, 0, 0.346], ["Ta", "6c", 0, 0, 0.4501], ["Co", "18h", 0.1627, 0.8373, 0.7449]], "relaxed_in": "r²SCAN", "starting_structure": "a calculated one from the Materials Project"}, "values": {"sites": {"Ta1": {"Vzz_1e21_V_per_m2": -3.41, "asymmetry": 0.29, "isotope": "181Ta", "quadrupole_coupling_size_MHz": 261, "highest_NQR_line_MHz": 55.5}, "Ta2": {"Vzz_1e21_V_per_m2": -12.4, "asymmetry": 0.09, "isotope": "181Ta", "quadrupole_coupling_size_MHz": 949, "highest_NQR_line_MHz": 203}, "Ta3": {"Vzz_1e21_V_per_m2": -1.35, "asymmetry": 0.23, "isotope": "181Ta", "quadrupole_coupling_size_MHz": 103, "highest_NQR_line_MHz": 22.0}, "Ta4": {"Vzz_1e21_V_per_m2": 23.7, "asymmetry": 0.01, "isotope": "181Ta", "quadrupole_coupling_size_MHz": 1815, "highest_NQR_line_MHz": 389}, "Co": {"Vzz_1e21_V_per_m2": -1.69, "asymmetry": 0.52, "isotope": "59Co", "quadrupole_coupling_size_MHz": 17.1, "highest_NQR_line_MHz": 3.57}}}, "ground_state": {"method": "r²SCAN", "program": "dft", "energy_above_hull_meV_per_atom": 51, "magnetic_order": "ferrimagnetic", "kind_of_order_is_decided_in_this_method": false}, "notes_on_the_results": {"notes": ["By Löwdin's projections, Co's d orbitals hold 7.82 electrons, and dxy + dx²−y² − (dxz + dyz)/2 − dz² is −0.10, with z along the axis of Vzz. These counts move charge from anions to cations, so they compare only between sites with like neighbours, and to about 0.03 electron. A positive imbalance makes Vzz more positive, but uneven p orbitals, which aren't counted, often outweigh it.", "At Ta1, Ta2, Ta3 and Ta4, a coarser mesh of k-points may change the gradient by up to a quarter, or by 0.04 × 10²¹ V/m² where it is small.", "The gradients are those of the magnetic state, whose order, uneven filling of the orbitals or slight distortion can give a site a gradient or an asymmetry that the structure's symmetry forbids. Where it makes a site's atoms differ, the largest is given. Vzz runs from −1.69 to +1.37 at Co. An NQR line leaves out the hyperfine field of that order, which would split it.", "The remaining notes are on the crystal's structure and ground state.", "The magnetic order is undecided, since the lowest states are too close to rank with confidence. DFT often gives a metal weak moments that the real one lacks, so this one's may not be real.", "In its magnetic order, a distortion strains the crystal by up to 0.6%, which is averaged out in the structure that is given."]}, "run_times": {"this_property": ["r²SCAN single point with electric field gradients, 2 runs (13 atoms, spin-polarised): 2.2 min (1,014 k-points) and 3.6 min (500 k-points) on 16 vCPUs.", "r²SCAN single point (13 atoms, 500 k-points, spin-polarised): 70 s on 16 vCPUs (AMD EPYC).", "Together these used 1.8 vCPU-hours."]}}